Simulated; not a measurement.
{"material": "amorphous SiO₂/largely crystalline HfO₂ with an oxide layer of 75% P and 25% Ga", "family": "dipole layers between amorphous silica and largely crystalline hafnia", "design": {"dopant": "P", "codopant": "Ga", "share": 25}, "added_cations_1e14_per_cm2": {"Ga": 1.81, "P": 5.44}, "method": "Learned potentials made this structure. NEP89 quenched the two films, and PET-MAD relaxed them, and then, with every mass set to 25 u, melted the middle of the stack at 5000 K, held it at 3200 K for 4.5 ps, cooled it to 1400 K in 9 ps and then to 100 K, and relaxed it. r²SCAN at 500 eV (PAW, Γ point, dipole correction) then relaxed it for up to 12 steps, towards 0.12 eV/Å. Atoms tagged 0 stayed where the potentials put them, and those tagged 2 moved as one body. The undoped stacks' and crystalline oxides' values were calculated beforehand in the DFT code, with the same PAW files. A threshold shift is the vacuum step of a blank, which is the same stack with a layer of HfO₂, less this stack's. In trials with P alone, no chain of bonds joined the silica to the hafnia in 3 of 16 cells. The shift of such a cell is that of two separate faces with the oxide between them, and not of a bonded gate stack.", "check_against_measurements": "This method missed its check: for six elements, differences between mean shifts were 0.32 V off, where 0.25 was allowed and predicting no change gives 0.44. That supports a large change's direction, and not its size. The other quantities are unchecked. No measured shift was compared for Ga. No measured shift was compared for P.", "limits": "There is no silicon channel, gate metal or fixed charge, and the layer was put at the interface by hand. The potentials have no explicit long-range electrostatics. PET-MAD's energies favour large dipoles more than r²SCAN's do, so it probably exaggerates differences between layers. The slab's free faces can set its gap. The melt's height is fixed by an assumed volume for each oxide, which the added thickness mostly repeats.", "note": "This is one small glass. Its step scatters from glass to glass by 0.6 to 1.2 V, depending on the layer, so only the mean of many is a prediction. A state's shares are as the DFT code divides it among the atoms, and another division would give other shares.", "zero_of_the_shifts": "The blank only adds HfO₂ to HfO₂, which should shift nothing, yet its vacuum step lies 0.26 ± 0.05 V from that of the stack with no layer, for an unknown cause. So the zero of these shifts is unsure by about that much, and those from the blank were mostly more negative than the measured ones.", "threshold_shift_of_all_cells_V": {"mean": -0.287, "standard_error": 0.1, "cells": 124, "mean_from_the_stack_with_no_layer": -0.021}, "r2SCAN": {"vacuum_step_hafnia_less_silica_eV": -0.825, "slab_gap_eV": 3.975, "highest_filled_state_shares": {"O": 0.94, "Si": 0.01, "Hf": 0.0, "P": 0.04, "Ga": 0.01}, "lowest_empty_state_shares": {"O": 0.38, "Si": 0.0, "Hf": 0.61, "P": 0.0, "Ga": 0.01}, "threshold_shift_V": 0.37, "largest_force_left_eV_per_angstrom": 0.098, "dopants": {"Ga": {"effective_coordination_number": 3.8, "oxygen_bond_angstrom": 1.827, "share_of_its_oxygens_on_Si": 0.25, "share_of_its_oxygens_on_Hf": 0.5}, "P": {"effective_coordination_number": 3.93, "oxygen_bond_angstrom": 1.537, "share_of_its_oxygens_on_Si": 0.22, "share_of_its_oxygens_on_Hf": 0.52}}, "Si_O_Si_bridges": 44, "oxygens_on_one_Si": 8, "O_O_bonds": 0}, "structure_from_the_learned_potentials": {"cell_angstrom": [10.5, 10.5, 30.0], "elements": "O O Si Si Si O O O Si O O Si O O Si O Si O Si Si O O O O O Si O Si O O O O Si O Si Si O O Si O O O O Si O O O O O O Si O O Si O O O O O O Si O Si O Si Si O O O Si Si O O O O O O O Hf O O Hf O Hf O Hf Hf O Hf O Hf Hf O O Hf O O O Hf O O O O O O Hf O O Hf O O Hf O O Hf O Hf O Hf O Hf Hf Hf O Hf O Hf O O O Hf O O O O O O O O O Hf O O Hf P P O P O O O P O O O O O Ga O P O O O O P O O O Ga O", "tags": "11100011100110011011101000011110000000100010011110101111001111101011100022111121112122111221121122212221122111211111211112212211121212112211111211111111111111111111111111", "positions_angstrom": [[2.844, 9.389, 9.558], [9.518, 0.495, 10.776], [2.24, 6.486, 11.104], [5.177, 0.056, 6.849], [10.236, 8.836, 7.234], [8.065, 0.122, 8.548], [2.909, 3.46, 13.742], [1.447, 1.03, 10.585], [6.153, 3.307, 11.318], [1.141, 4.42, 7.628], [4.697, 5.555, 5.668], [1.998, 4.834, 13.512], [8.691, 3.716, 13.012], [2.021, 5.082, 5.263], [1.091, 3.98, 6.062], [1.438, 7.482, 12.115], [3.841, 8.775, 10.701], [6.965, 6.523, 6.811], [9.005, 9.954, 9.676], [4.603, 3.925, 9.06], [1.421, 6.229, 9.714], [5.476, 10.496, 8.412], [8.136, 6.518, 9.304], [4.266, 1.364, 6.45], [8.49, 2.088, 6.819], [3.159, 6.142, 5.794], [2.283, 10.496, 5.478], [5.308, 1.215, 9.508], [2.58, 5.244, 12.054], [4.619, 2.376, 15.197], [3.642, 7.172, 10.652], [9.384, 10.019, 6.439], [2.674, 8.983, 5.992], [4.204, 9.258, 6.569], [2.622, 1.268, 6.462], [8.585, 3.684, 6.475], [8.774, 4.814, 7.656], [2.877, 6.382, 7.381], [2.532, 0.507, 9.545], [6.706, 0.15, 6.242], [2.934, 7.616, 5.11], [1.292, 8.655, 6.823], [0.698, 9.862, 12.501], [8.154, 0.487, 6.97], [1.854, 2.555, 5.883], [8.073, 8.954, 10.535], [3.099, 4.391, 9.041], [6.75, 9.176, 12.864], [4.892, 4.028, 10.633], [9.471, 7.399, 7.042], [4.529, 3.49, 14.0], [7.084, 4.106, 5.884], [6.827, 6.902, 11.493], [0.322, 0.752, 11.704], [4.97, 2.453, 8.552], [5.433, 9.043, 10.639], [10.009, 3.853, 5.629], [5.543, 4.683, 8.032], [3.32, 9.311, 12.159], [7.323, 4.338, 10.852], [7.875, 5.867, 10.78], [5.31, 6.951, 16.166], [1.899, 8.872, 12.787], [2.164, 1.002, 8.022], [6.781, 8.508, 11.358], [2.068, 5.464, 8.444], [10.389, 3.722, 11.001], [3.906, 1.0, 10.276], [5.656, 3.183, 12.882], [8.352, 6.4, 7.674], [6.032, 5.204, 6.558], [10.206, 9.215, 8.815], [9.406, 3.262, 23.246], [1.9, 10.123, 22.627], [1.97, 1.559, 20.997], [8.703, 9.462, 17.646], [2.154, 5.802, 14.79], [0.124, 8.312, 20.219], [3.342, 8.523, 23.075], [6.304, 4.553, 16.253], [6.85, 1.851, 22.246], [8.734, 8.964, 19.58], [9.984, 8.607, 24.89], [6.033, 3.733, 21.906], [1.93, 1.528, 24.552], [3.111, 1.487, 22.889], [10.105, 3.154, 16.955], [5.122, 5.689, 21.924], [1.629, 6.305, 16.657], [4.159, 3.305, 23.041], [8.717, 1.344, 23.041], [9.771, 9.224, 16.109], [0.141, 7.557, 16.335], [6.841, 4.679, 23.786], [5.954, 10.367, 21.963], [4.753, 5.024, 14.575], [9.796, 6.957, 23.004], [7.243, 7.67, 24.817], [5.968, 6.543, 23.865], [1.065, 10.167, 16.141], [9.911, 10.098, 22.75], [1.535, 3.479, 22.752], [2.011, 8.575, 24.705], [7.657, 9.126, 21.282], [0.37, 4.926, 16.935], [0.657, 6.849, 24.465], [1.754, 6.739, 22.767], [9.126, 2.114, 15.606], [3.921, 5.006, 19.196], [2.626, 5.065, 20.991], [1.923, 4.954, 24.775], [3.55, 1.816, 19.58], [6.035, 4.591, 18.661], [10.391, 0.181, 19.554], [4.158, 8.739, 18.724], [5.37, 9.19, 20.244], [8.75, 5.167, 23.006], [7.755, 4.402, 21.378], [1.004, 3.501, 20.704], [9.763, 1.956, 21.232], [1.457, 9.927, 20.66], [3.054, 5.1, 23.066], [0.542, 3.311, 24.446], [2.313, 3.428, 19.149], [8.413, 8.466, 23.412], [9.926, 1.346, 24.733], [1.294, 6.674, 20.624], [2.713, 8.294, 21.041], [4.735, 6.857, 19.379], [7.41, 10.26, 23.409], [5.567, 0.892, 16.558], [9.947, 5.137, 24.786], [2.141, 6.406, 18.764], [5.427, 8.315, 22.628], [7.469, 6.829, 22.417], [2.821, 10.242, 19.221], [3.972, 6.69, 24.127], [4.338, 10.447, 23.313], [1.322, 2.448, 16.33], [4.672, 3.411, 20.254], [6.257, 7.353, 20.79], [4.486, 1.069, 21.17], [10.106, 2.568, 18.988], [0.718, 10.196, 24.339], [6.851, 3.899, 17.605], [9.824, 4.388, 12.177], [5.351, 9.812, 17.64], [9.472, 1.408, 19.815], [8.631, 9.351, 14.472], [8.328, 4.123, 17.64], [6.603, 2.369, 17.44], [2.401, 9.503, 15.771], [10.483, 5.179, 20.895], [2.824, 8.456, 16.813], [0.379, 4.691, 13.337], [6.359, 1.801, 10.643], [0.165, 1.749, 12.924], [2.962, 2.026, 16.068], [8.093, 0.874, 19.609], [7.432, 10.12, 13.884], [3.864, 5.049, 17.005], [2.179, 8.753, 14.42], [3.423, 0.143, 15.606], [7.881, 0.888, 13.194], [5.038, 5.519, 16.038], [7.709, 7.334, 19.44], [9.205, 5.809, 11.762], [3.992, 1.763, 17.615], [9.142, 2.133, 13.816], [6.447, 10.44, 15.002]]}, "structure_after_r2SCAN": {"cell_angstrom": [10.5, 10.5, 30.0], "elements": "O O Si Si Si O O O Si O O Si O O Si O Si O Si Si O O O O O Si O Si O O O O Si O Si Si O O Si O O O O Si O O O O O O Si O O Si O O O O O O Si O Si O Si Si O O O Si Si O O O O O O O Hf O O Hf O Hf O Hf Hf O Hf O Hf Hf O O Hf O O O Hf O O O O O O Hf O O Hf O O Hf O O Hf O Hf O Hf O Hf Hf Hf O Hf O Hf O O O Hf O O O O O O O O O Hf O O Hf P P O P O O O P O O O O O Ga O P O O O O P O O O Ga O", "tags": "11100011100110011011101000011110000000100010011110101111001111101011100022111121112122111221121122212221122111211111211112212211121212112211111211111111111111111111111111", "positions_angstrom": [[2.877, 9.353, 9.499], [9.534, 0.498, 10.742], [2.209, 6.392, 11.033], [5.177, 0.056, 6.849], [10.236, 8.836, 7.234], [8.065, 0.122, 8.548], [3.078, 3.28, 13.526], [1.488, 0.968, 10.568], [6.236, 3.255, 11.266], [1.141, 4.42, 7.628], [4.697, 5.555, 5.668], [2.096, 4.603, 13.368], [8.741, 3.57, 12.886], [2.021, 5.082, 5.263], [1.091, 3.98, 6.062], [1.387, 7.355, 12.036], [3.836, 8.677, 10.637], [6.965, 6.523, 6.811], [9.004, 9.947, 9.666], [4.609, 3.941, 9.079], [1.339, 6.201, 9.672], [5.476, 10.496, 8.412], [8.177, 6.518, 9.295], [4.266, 1.364, 6.45], [8.49, 2.088, 6.819], [3.159, 6.142, 5.794], [2.283, 10.496, 5.478], [5.302, 1.214, 9.488], [2.607, 5.134, 11.931], [4.668, 2.045, 15.051], [3.6, 7.082, 10.558], [9.384, 10.019, 6.439], [2.674, 8.983, 5.992], [4.204, 9.258, 6.569], [2.622, 1.268, 6.462], [8.585, 3.684, 6.475], [8.774, 4.814, 7.656], [2.877, 6.382, 7.381], [2.567, 0.469, 9.524], [6.706, 0.15, 6.242], [2.934, 7.616, 5.11], [1.292, 8.655, 6.823], [0.68, 9.754, 12.396], [8.154, 0.487, 6.97], [1.854, 2.555, 5.883], [8.079, 8.93, 10.512], [3.114, 4.44, 9.094], [6.722, 9.036, 12.797], [4.955, 4.004, 10.644], [9.471, 7.399, 7.042], [4.65, 3.26, 13.946], [7.084, 4.106, 5.884], [6.911, 6.8, 11.475], [0.353, 0.684, 11.659], [4.9, 2.456, 8.563], [5.434, 8.888, 10.571], [10.009, 3.853, 5.629], [5.543, 4.683, 8.032], [3.296, 9.174, 12.105], [7.398, 4.267, 10.748], [7.96, 5.789, 10.737], [5.197, 6.55, 16.497], [1.854, 8.739, 12.692], [2.164, 1.002, 8.022], [6.794, 8.398, 11.287], [2.068, 5.464, 8.444], [10.43, 3.558, 10.878], [3.933, 0.945, 10.291], [5.816, 3.078, 12.842], [8.352, 6.4, 7.674], [6.032, 5.204, 6.558], [10.206, 9.215, 8.815], [9.483, 2.458, 23.024], [1.978, 9.319, 22.405], [2.053, 0.766, 20.78], [8.74, 8.804, 17.43], [2.303, 5.474, 14.701], [0.186, 7.566, 19.989], [3.42, 7.719, 22.854], [6.504, 4.32, 16.388], [6.928, 1.039, 22.017], [8.808, 8.24, 19.366], [10.062, 7.802, 24.669], [6.123, 2.923, 21.681], [2.008, 0.724, 24.33], [3.189, 0.682, 22.667], [10.185, 2.683, 16.838], [5.17, 4.87, 21.662], [1.671, 5.838, 16.556], [4.237, 2.501, 22.82], [8.795, 0.54, 22.82], [9.825, 8.701, 15.92], [0.194, 7.047, 16.142], [6.919, 3.875, 23.565], [6.028, 9.572, 21.742], [4.935, 4.737, 14.672], [9.874, 6.152, 22.783], [7.321, 6.865, 24.595], [6.045, 5.739, 23.644], [1.068, 9.704, 16.22], [9.988, 9.294, 22.529], [1.613, 2.674, 22.531], [2.089, 7.77, 24.484], [7.759, 8.32, 21.079], [0.409, 4.45, 16.71], [0.734, 6.045, 24.244], [1.832, 5.934, 22.545], [9.032, 1.934, 15.483], [3.976, 4.334, 19.164], [2.654, 4.307, 20.804], [2.001, 4.15, 24.553], [3.608, 1.075, 19.386], [6.186, 4.13, 18.799], [10.523, -0.572, 19.304], [4.44, 8.065, 18.326], [5.54, 8.457, 19.963], [8.828, 4.362, 22.785], [7.852, 3.565, 21.167], [1.03, 2.711, 20.52], [9.87, 1.154, 21.01], [1.61, 9.144, 20.403], [3.132, 4.295, 22.845], [0.62, 2.507, 24.225], [2.327, 2.674, 18.981], [8.491, 7.662, 23.19], [10.004, 0.542, 24.512], [1.303, 5.927, 20.463], [2.756, 7.501, 20.87], [4.737, 6.207, 19.232], [7.488, 9.455, 23.188], [5.686, 0.58, 16.476], [10.024, 4.333, 24.565], [2.16, 5.701, 18.616], [5.505, 7.51, 22.407], [7.536, 6.021, 22.186], [3.013, 9.453, 18.986], [4.05, 5.886, 23.905], [4.416, 9.643, 23.092], [1.344, 1.991, 16.035], [4.736, 2.628, 20.036], [6.348, 6.58, 20.538], [4.558, 0.285, 20.962], [10.163, 1.805, 18.765], [0.796, 9.392, 24.118], [7.013, 3.526, 17.697], [9.895, 4.222, 12.067], [5.533, 9.449, 17.47], [9.581, 0.624, 19.587], [8.735, 9.097, 14.265], [8.492, 3.686, 17.756], [6.678, 2.031, 17.419], [2.383, 9.103, 15.693], [10.526, 4.388, 20.736], [2.883, 7.972, 16.6], [0.47, 4.482, 13.215], [6.406, 1.764, 10.569], [0.241, 1.648, 12.913], [3.01, 1.593, 15.894], [8.2, 0.077, 19.415], [7.54, 9.922, 13.762], [3.989, 4.4, 16.992], [2.033, 8.478, 14.307], [3.412, -0.283, 15.474], [7.972, 0.682, 13.053], [5.128, 5.097, 16.179], [7.772, 6.63, 19.151], [9.308, 5.668, 11.682], [4.02, 1.288, 17.424], [9.155, 1.984, 13.702], [6.618, 10.245, 14.925]]}, "run_times": ["melt and quench of 2 cells with the learned potential PET-MAD, 64 runs (170 atoms): 2,056 to 5,456 s each on 4 vCPUs (AMD EPYC, Intel Xeon).", "r²SCAN relaxation, 127 runs (170 atoms): 117 to 1,226 s each on 16 vCPUs (AMD EPYC, Intel Xeon).", "HSE06 single point, 4 runs (170 atoms): 515 to 1,251 s each on 16 vCPUs (AMD EPYC, Intel Xeon)."]}